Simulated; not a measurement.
{"formula": "NiPt2O6", "space_group": "P-31m", "property": "plasma frequency and Fermi velocity", "method": {"name": "r²SCAN+U (U = 2.4 eV on Ni)", "program": "The DFT code and BoltzTraP2 26.3.1", "known_error": "In our tests on 28 metals, its plasma frequencies missed the measured ones by 13% in the median and were mostly too high, most of all in the magnets Fe and FeSn, at 1.7 and 2.6 times the measured."}, "notes": ["BoltzTraP2 interpolated the bands from 287 irreducible k-points. The sums over the Fermi surface are at 300 K, without spin–orbit coupling. The plasma frequency is Drude's, unscreened. All electrons are taken to have one mean free path λ, which isn't calculated. Correlations that make electrons heavier are left out.", "These figures depend on the U, and this method can leave a real Mott insulator metallic.", "These are the figures of the magnetic order that is given, and can change much with that order.", "The remaining notes are on the crystal's structure and ground state.", "r²SCAN+U can choose the wrong magnetic order, or give one to a crystal that really has none."], "caution": "The crystal's structure or ground state is in some doubt; see the notes after the results.", "structure": {"cell": {"a": 5.139, "c": 4.208}, "sites": [["Ni", "1a", 0, 0, 0], ["Pt", "2d", "1/3", "2/3", 0.5], ["O", "6k", 0.346, 0, 0.2518]], "relaxed_in": "r²SCAN+U (U = 2.4 eV on Ni)", "starting_structure": "a calculated one from the Alexandria database"}, "values": {"plasma_frequency_eV": 1.32, "rms_fermi_velocity_1e5_m_per_s": 1.53, "resistivity_times_mean_free_path_1e-16_ohm_m2": 45.5, "lowest_plasma_frequency_eV": 1.11, "highest_plasma_frequency_eV": 1.66, "resistivity_times_mean_free_path_along_best_axis_1e-16_ohm_m2": 29.0, "resistivity_times_mean_free_path_along_worst_axis_1e-16_ohm_m2": 63.4, "spin_polarisation_of_current_percent": -100}, "ground_state": {"method": "r²SCAN+U", "program": "dft", "energy_above_hull_meV_per_atom": 77, "magnetic_order": "ferromagnetic"}, "notes_on_the_results": {"notes": ["The plasma frequency is 1.11 eV in the ab plane and 1.66 along c, with a root mean square of 1.32.", "The resistivity times λ is 63.4 × 10⁻¹⁶ Ω m² in the ab plane and 29.0 along c, with a harmonic mean of 45.5.", "The mean plasma frequency is 0.01 eV for the majority spin and 1.32 eV for the minority spin, which add in squares. In these sums the two spins have 0.00 and 0.30 states per eV and atom. With one relaxation time, the current's spin polarisation is 100%, in favour of the minority spin.", "The remaining notes are on the crystal's structure and ground state.", "The Ni ions lie on a symmetry axis and, by a rough count from the net moment, may have their d level partly filled. Uniform strains that split it led to no clearly lower state, but no run started from a Jahn–Teller distortion that alternates from ion to ion. So r²SCAN+U could have missed a gap that needs such a distortion, or an order of the orbitals or charges.", "The crystal comes out as a metal with its U, which suits insulators: a U favours moments, and an order of charges or orbitals that would open a gap can be missed.", "Spin–orbit coupling takes the ground state's density of states at the Fermi level from 0.32 to 0.40 per eV per atom."]}, "run_times": {"this_property": ["r²SCAN+U single point with band energies, 3 runs (9 atoms, 1,200 k-points, spin-polarised): from 14 s (bands at 107 k-points) to 17 s (bands at 320 k-points) on 16 vCPUs (AMD EPYC), summing to 48 s.", "BoltzTraP2, band interpolation and Boltzmann transport, 2 runs (9 atoms, 7 bands): 5 s (107 irreducible k-points) and 5 s (287 irreducible k-points) on 4 vCPUs (AMD EPYC).", "Together these used 13 vCPU-minutes."]}}